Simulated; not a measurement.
{"formula": "LaMg2NbN4", "space_group": "Pmn2_1", "property": "point defect", "of": {"defect": "Ca on La's site"}, "method": {"name": "r²SCAN supercell at one k-point, searched from several starting structures in PBEsol, relaxed in VASP, given its energies by single points in our DFT code, corrected for its size, and set against HSE06's band edges", "program": "VASP 6.6.1 for the supercells' structures, with our DFT code for their energies, our DFT code for the band edges and the permittivity, and pydefect 0.10.1 for the correction", "known_error": "Twenty-four acceptors' levels were 0.26 eV from measured ones on average, and mostly too deep, and localised holes were up to 0.8 eV too deep; formation energies were 0.5 eV off for Schottky and Frenkel pairs, nearly all in halides, and a like calculation of neutral oxygen vacancies was 0.8 eV off. All those tests but the oxygen vacancies' had VASP's energies for the supercells, and not our DFT code's. The cells weren't relaxed again in our DFT code, which would usually change the energies only slightly. A capture's relaxation and emission peak are more sensitive to that."}, "notes": ["Charges from +1 to −1 were calculated, in a supercell of 64 atoms whose images lie 10.9 Å apart. There, at one mean-value k-point, away from Γ, VASP relaxed ten defect structures with PBEsol, and then, with r²SCAN, the best at each charge that the defect held. A relaxation stops, often at its first step in the second functional, once it is predicted to gain under 4 meV more in the first or 8 meV in the second, and that gain is counted. One that runs out of steps may have up to 50 meV left. The size correction (after Kumagai and Oba) uses a static permittivity of 11.6 to 15.5 by axis.", "The remaining notes are on the crystal's structure and ground state.", "The gap in r²SCAN is typically 20 to 30% too narrow, by our tests."], "caution": "Some of these results are doubtful; see the notes after them.", "values": {"host_band_gap_eV": 3.5, "stable_charges": null, "transition_levels": [{"charges": "0/-1", "above_valence_band_eV": null, "below_conduction_band_eV": null}], "formation_energy_with_fermi_level_at_valence_band_top_eV": {"0": 2.0, "-1": 2.41}, "formation_energy_with_fermi_level_in_mid_gap_eV": 0.66, "growth_for_these_energies": {"favours_the_defect": "most", "chemical_potentials_from_elements_at_0_K_eV": {"Ca": -1.36, "La": -2.03}, "in_equilibrium_with": ["the phases into which the crystal would decompose, in its place", "N₂ gas at 1000 K and 1 bar", "solid LaN from our own calculations", "solid Mg₂NbN₃ from the Materials Project", "solid Mg₃N₂ from the Materials Project", "solid Ca₂NbN₃ from our own calculations"]}, "unpaired_electrons": {"0": 1, "-1": 0}, "capture_of_a_carrier": {"charge_before": 0, "captures": "electron", "zero_phonon_line_eV": 3.1, "relaxation_energy_eV": 0.37, "mean_phonon_energy_meV": 61, "huang_rhys_factor": 6.1, "classical_barrier_to_nonradiative_capture_eV": 4.96, "emission_peak_if_radiative_eV": 2.72, "emission_width_at_300_K_eV": 0.39}}, "structure": {"cell": {"a": 7.4, "b": 5.938, "c": 5.465}, "sites": [["La", "2a", 0, 0.1776, 0], ["Mg", "4b", 0.2493, 0.3316, 0.4846], ["Nb", "2a", 0, 0.8056, 0.4797], ["N", "2a", 0, 0.1352, 0.5322], ["N", "2a", 0, 0.786, 0.1245], ["N", "4b", 0.2162, 0.6608, 0.6055]], "relaxed_in": "r²SCAN", "starting_structure": "a calculated one from the Alexandria database"}, "ground_state": {"method": "r²SCAN", "program": "our DFT code", "energy_above_hull_meV_per_atom": 10, "magnetic_order": "none"}, "notes_on_the_results": {"notes": ["Aligned by the mean electrostatic potential, HSE06's valence-band top lies 0.52 eV below r²SCAN's, and its conduction-band bottom 0.13 eV above r²SCAN's, whose gap is 2.85 eV with the supercell's settings. Unless it is said below, a deep level stays put while those edges move, so its depth changes by that edge's shift.", "The formation energies and levels are from single points in our DFT code with r²SCAN, at the same k-point, on the structures that VASP relaxed: the perfect cell's and the defect's at charges of +1, 0 and −1, and also as the trapped hole distorts it. The elements' energies are our DFT code's too, as the chemical potentials are. The structures, the spins, the orbitals that decide which states count and the relaxation that follows a capture are VASP's. So are r²SCAN's own gap and band edges above.", "At the level (0/−1) the hole is localised on and around one N (one with 1 Ca, 1 La, 2 Mg and 1 Nb neighbours). Its energy is taken from the orbital that it empties, in the distorted cell with that orbital filled, since r²SCAN would spread it out, and moves with the valence-band top from r²SCAN to HSE06. It isn't known whether the defect can turn positive, since no starting structure put a second hole into the first one's distortion.", "At a charge of −1, it has 4 N at 2.34 to 2.55 Å, where La had 4 N at 2.38 to 2.57 Å. At a charge of 0 the defect has the localised hole. 35% of its orbital is on one N, with 26% on another N nearby. The first N's bond to Nb, of 1.99 Å, lengthens by 0.02 Å, its 2 bonds to Mg, of 2.17 Å, lengthen by 0.04 Å, its bond to La, of 2.52 Å, lengthens by 0.05 Å, and its bond to Ca, of 2.99 Å, lengthens by 0.04 Å.", "These energies put the crystal 10 meV per atom above its competing phases of other formulas, which is within the functional's error, so it is taken as level with them, which narrows the chemical potentials' range or fixes them.", "At a charge of 0 the defect can capture an electron from the conduction-band bottom, which frees 3.10 eV. The atoms then move, by 1.3 amu^½ Å in mass-weighted distance, and give 0.37 eV to phonons, so the emission peaks at 2.72 eV. Of that relaxation, 0.17 eV is the correction for the cell's size, mostly for the ions' polarisation beyond it. The motion and its forces are only those within the cell. By the forces that set off that motion, the phonons' mean energy is 61 meV, and so the Huang–Rhys factor is 6.1. That makes the band 0.36 eV wide at half its height in the cold, and 0.39 eV at 300 K. The two states' parabolas cross 5.0 eV up, which is the classical barrier to capture without light. Any error in HSE06's gap passes into these energies. Stiff modes rule the phonons' mean energy, so the Huang–Rhys factor is a lower bound. In our tests in GaN, this method's emission peaks were 0.15 to 0.9 eV too low.", "Much of the conduction-band bottom lies on La, whose 4f levels r²SCAN misplaces, so the defect's levels are less sure than usual.", "N₂ is taken as no richer than at 1000 K and 1 bar, and all else is at 0 K. With the Fermi level less than 1.10 eV below the conduction-band bottom its energy is below zero, so it would form until it had pushed the Fermi level back.", "Only the nearest neighbours are listed, so longer bonds may be left out. HSE06 often makes so wide a gap too narrow, by a few tenths of an eV or, in the widest, by over 2 eV, so levels may lie further from one edge or both than is given, and one just inside the true gap may be missed. The edges' error also passes into the formation energies of charged states, and of those with a shallow or localised carrier.", "With two or more holes, this defect may have a lower structure than the search found, since the atoms around it can then bond or move in more ways than were tried. So the values that this is likeliest to change aren't given, and the others are for the structures that were found."]}, "run_times": {"this_property": ["Our DFT code, r²SCAN single point (16 atoms, 36 k-points): 10 s on 4 vCPUs (AMD EPYC).", "Our DFT code, HSE06 single point with band energies (16 atoms, 54 k-points, bands at 2 k-points): 1.7 min on 16 vCPUs (Intel Xeon).", "Our DFT code, r²SCAN single point with band energies (16 atoms, 72 k-points, bands at 4 k-points): 28 s on 4 vCPUs (Intel Xeon).", "Our DFT code, r²SCAN DFPT Γ-point phonons, permittivity and Born charges with their ground state (16 atoms, 36 k-points, further k-points of its own for the field's response): 41 s on 16 vCPUs (Intel Xeon).", "pydefect, finite-size charge corrections, 18 runs: 2 to 4 s each on 4 vCPUs, summing to 49 s.", "Our DFT code, r²SCAN single point, 5 runs (64 atoms, 1 k-point): from 23 s to 69 s (spin-polarised) on 4 vCPUs (Intel Xeon), summing to 3.4 min.", "Our DFT code, r²SCAN single point with band energies (16 atoms, 72 k-points, bands at 14 k-points): 14 s on 4 vCPUs (Intel Xeon).", "Its runs, timed or not, include those on the perfect crystal, and any on an element, but not those behind its hull of competing phases."]}}